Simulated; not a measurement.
{"formula": "Ba6As2SeS", "space_group": "P2_1/c", "property": "electric field gradients and quadrupole couplings", "method": {"name": "r²SCAN+rVV10", "program": "dft", "known_error": "In our tests on 74 crystals, none a known magnet or with a U, 83 quadrupole couplings lay typically 10% from the measured ones, but small ones can be far off, and in four salts with nearly degenerate d orbitals Fe's Mössbauer splittings were mostly 1.6 to 3 times too large."}, "notes": ["The gradients are for atoms at rest. Vzz is the tensor's principal value of largest size. A coupling is the size of eQVzz/h, for the isotope's tabulated quadrupole moment Q (Stone, IAEA, INDC(NDS)-0833, 2021). A site's number counts its element's sites in the structure's order.", "The gradients are those of the magnetic state, whose order, uneven filling of the orbitals or slight distortion can give a site a gradient or an asymmetry that the structure's symmetry forbids. Where it makes a site's atoms differ, the largest is given. An NQR line leaves out the hyperfine field of that order, which would split it.", "The remaining notes are on the crystal's structure and ground state.", "r²SCAN+rVV10 can choose the wrong magnetic order, or give one to a crystal that really has none."], "caution": "Some of these results are doubtful; see the notes after them.", "values": {"sites": {"Ba1": {"Vzz_1e21_V_per_m2": 7.33, "asymmetry": 0.86, "isotope": "137Ba", "quadrupole_coupling_size_MHz": 41.8, "highest_NQR_line_MHz": 23.3}, "Ba2": {"Vzz_1e21_V_per_m2": -11.9, "asymmetry": 0.37, "isotope": "137Ba", "quadrupole_coupling_size_MHz": 67.8, "highest_NQR_line_MHz": 34.6}, "Ba3": {"Vzz_1e21_V_per_m2": -12.1, "asymmetry": 0.21, "isotope": "137Ba", "quadrupole_coupling_size_MHz": 69.1, "highest_NQR_line_MHz": 34.8}, "As": {"Vzz_1e21_V_per_m2": -5.18, "asymmetry": 0.95, "Vzz_axis": "at 50° to its shortest bond (to Ba)", "isotope": "75As", "quadrupole_coupling_size_MHz": 39.0, "highest_NQR_line_MHz": 22.2}, "Se": {"Vzz_1e21_V_per_m2": -2.85, "asymmetry": 0.65}, "S": {"Vzz_1e21_V_per_m2": -1.16, "asymmetry": 0.83, "isotope": "33S", "quadrupole_coupling_size_MHz": 1.94, "highest_NQR_line_MHz": 1.08}}}, "structure": {"cell": {"a": 7.647, "b": 8.791, "c": 13.792, "beta": 122.96}, "sites": [["Ba", "4e", 0.0996, 0.0493, 0.2543], ["Ba", "4e", 0.2563, 0.6832, 0.0816], ["Ba", "4e", 0.4136, 0.1892, 0.0792], ["As", "4e", 0.3135, 0.113, 0.7523], ["Se", "2a", 0, 0, 0], ["S", "2d", 0.5, 0, 0.5]], "relaxed_in": "r²SCAN+rVV10", "starting_structure": "a calculated one from the Alexandria database"}, "ground_state": {"method": "r²SCAN+rVV10", "program": "dft", "energy_above_hull_meV_per_atom": 90, "magnetic_order": "antiferromagnetic"}, "notes_on_the_results": {"notes": ["By Löwdin's projections, As's p orbital along the axis of Vzz holds 1.35 electrons, and the two across it 1.33 each on average. These counts move charge from anions to cations, so they compare only between sites with like neighbours, and to about 0.03 electron. In our tests an imbalance of under 0.2 electron followed the gradient poorly.", "Where the asymmetry is near 1, Vzz's sign and axis say little.", "The remaining notes are on the crystal's structure and ground state.", "In r²SCAN+rVV10, a gap as narrow as this crystal's is often half the real one, or less."]}, "run_times": {"this_property": ["r²SCAN+rVV10 single point with electric field gradients (40 atoms, 72 k-points, spin-polarised): 5.8 min on 16 vCPUs (Intel Xeon).", "r²SCAN+rVV10 single point (40 atoms, 72 k-points, spin-polarised): 5.0 min on 16 vCPUs (Intel Xeon).", "Together these used 2.9 vCPU-hours."]}}